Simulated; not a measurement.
{"formula": "Cs2NaFeCl6", "space_group": "Fm-3m", "property": "a U for most anions' p and metals' d shells, and the gap", "method": {"name": "ACBN0, starting from the crystal as relaxed in r²SCAN+U+rVV10 (U = 2.5 eV on Fe)", "program": "Octopus 16.4; Quantum ESPRESSO 7.5", "run_in": "PBEsol+U by ACBN0", "as_run": ["Octopus calculated a U, less its J, for each shell below, from its own orbitals and occupations by ACBN0, self-consistently in PBEsol, starting from the ground state's magnetic order, without spin–orbit coupling and with no atom moved."], "by_quantity": ["band gap: PBEsol with ACBN0's U's"], "in_general": "ACBN0 gives most anions' p shells and most metals' filled or filling d shells a U, from their Hartree–Fock energy, self-consistently in PBEsol without spin–orbit coupling. Its orbitals aren't orthogonalised, which can change gaps by 1 eV. A magnet starts from its ground state's order, and its orbitals' states aren't searched. On 67 crystals, four magnetic, our tests missed measured gaps by 0.5 eV on average, and by up to 2.4. Octopus calculates the U's and the bands, and Quantum ESPRESSO checks the gap with the same U's. Our own scripts read the gaps from them."}, "notes": ["Octopus calculated a U, less its J, for each shell below, from its own orbitals and occupations by ACBN0, self-consistently in PBEsol, starting from the ground state's magnetic order, without spin–orbit coupling and with no atom moved.", "Hubbard U: Fe 3d 7.93 and Cl 3p 5.04 eV. No other shell gets one. A state counts towards a U by its share on that shell, so the U is smaller, often by half, where the shell's band mixes with another.", "The band edges were sought on the k-mesh, and at the ground state's own edges and nearest valleys."], "values": {"band_gap_by_ACBN0_in_eV": 2.31, "mean_U_of_the_most_electronegative_anion's_p_shell_by_ACBN0_in_eV": 5.0}, "structure": {"cell": {"a": 10.265}, "sites": [["Cs", "8c", 0.25, 0.25, 0.25], ["Na", "4a", 0, 0, 0], ["Fe", "4b", 0.5, 0.5, 0.5], ["Cl", "24e", 0.2664, 0, 0]], "relaxed_in": "r²SCAN+U+rVV10 (U = 2.5 eV on Fe)", "starting_structure": "a measured one from the Crystallography Open Database"}, "notes_on_the_results": {"notes": ["Band gap: those U's give 2.31 eV (Quantum ESPRESSO, which checks it, gives 2.41 eV). In plain PBEsol, on the same structure, the gap is 0.81 eV.", "Moments in those shells, with the ground state's in atomic spheres after them: Fe 3d 4.03 (4.09) μB."]}, "run_times": {"this_calculation": ["Octopus, PBEsol ACBN0 self-consistent DFT+U ground state with a second run without U (20 atoms, 2×2×2 k-mesh, 44×44×60 real-space grid, spin-polarised): 2.4 h on 32 vCPUs (Intel Xeon)."]}}